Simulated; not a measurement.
{"series": "CH3CH2OH* + Cl* → CH3CH2O* + HCl* on Mo(110)", "what_changes": "the layer that covers the face", "about": "These values are gathered from the members' own records, and the series may have further members that aren't given here. A pair of members is compared in the methods that have both. The methods disagree on it if two put it in opposite orders, each by more than any stated margin, and it's otherwise too close to tell if one is within that margin. Signs are counted likewise. A percentage is null where the mean size is within the margin. Agreement between methods doesn't show that they're right.", "quantities": [{"quantity": "the top above the reactants, in eV", "methods_and_checks": ["Plane-wave PAW DFT. rev-vdW-DF2 made the structures and vibrations, from starts that learned potentials proposed, and r²SCAN+rVV10, optB88-vdW and RPBE are single points on those structures. optB88-vdW is close kin to rev-vdW-DF2, so their agreement shows little. RPBE has no dispersion, so it binds large fragments too weakly, to the slab and to each other. A star marks what is adsorbed. Energies are electronic, with no zero-point energy unless they say so. PET-MAD ran with D3 dispersion. A covered cell keeps its whole layer, and no barrier to getting through that is counted. Against 15 barriers of small molecules on Ru, Rh, Ir and NiAl, derived from measurements (three are those of functionals that match molecular beams, one of them RPBE), the mean absolute error was 0.41 eV (46% of the mean size) in rev-vdW-DF2, 0.50 (55%) in r²SCAN+rVV10, 0.35 (39%) in optB88-vdW and 0.16 (18%) in RPBE. On average rev-vdW-DF2 put the 7 from the gas 0.56 eV (77%) too low, the 5 splittings on the surface 0.29 eV (31%) too low and the 3 recombinations 0.28 eV (22%) too high. In rev-vdW-DF2, 29 differences between them of over 0.2 eV (0.87 on average) were 58% off, and 86% had the right sign. So rev-vdW-DF2 missed our pass mark (0.2 eV and 25%, with differences under 50% off and 85% right in sign). RPBE met it. Trends between faces are barely tested. No measured case had a halogen, a precursor or a large ligand, or was on Mo or a silicide. That check is of clean faces. Among spectators only two values were checked, water's binding among O on Ru and CO's barrier to burning among O on Rh (with 0.44 of a layer, against the measured 0.5), and the mean absolute error was 0.18 eV (20% of the mean size) in rev-vdW-DF2, 0.33 (37%) in r²SCAN+rVV10, 0.18 (21%) in optB88-vdW and 0.27 (30%) in RPBE. These are too few for a pass."], "members": [{"member": "none", "r²SCAN+rVV10": 1.36, "optB88-vdW": 1.26, "RPBE": 1.43}, {"member": "Cl*, 9 in the cell, or 8.0 a nm²", "note": "Its own record lists doubts. ", "rev-vdW-DF2": 1.4, "r²SCAN+rVV10": 1.41, "optB88-vdW": 1.41, "RPBE": 1.3}]}]}